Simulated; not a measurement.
{"material": "GaSe-type GaInS₂ (S–Ga–In–S from the bottom) on ZrS₂, antiparallel", "series": ["One layer on ZrS₂, antiparallel, on a common lattice: the upper layer changes", "GaSe-type GaInS₂ (S–Ga–In–S from the bottom) on one layer, antiparallel, on a common lattice: the lower layer changes"], "method": "Plane-wave PAW DFT in VASP, with static nuclei and a dipole correction, for a free-standing stack. It's relaxed in r²SCAN+rVV10 at 480 eV and 12×12 k-points, and again in each of rev-vdW-DF2, optB86b-vdW and LDA, on that method's own lattice. The layers are strained to one lattice, at which their tensions cancel, so there is no moiré. HSE06-D3(BJ) gives single points on the r²SCAN+rVV10 structures, at 350 eV and 9×9 k-points. Levels are generalised Kohn–Sham ones, on the mesh and the lines of symmetry, or for HSE06 on its mesh and at the main method's edges and valleys. Spin–orbit coupling is left out unless it's named, and starts with spin were tried in r²SCAN+rVV10. Each layer's type of structure is assumed, and it may never have been made in that form. The whole upper layer is shifted along the cell's long diagonal, and at each shift only its mean place in the plane is held. Each stacking keeps its symmetry, which in the hollows is threefold. Barriers and stresses are read from a Fourier series through those energies and slopes. Real bilayers switch by moving their walls, so the barrier gives no coercive field. The FFT grids are set by hand, so that compared runs share them, and VASP warns wherever one is under its accurate size.", "definitions": "In the eclipsed stacking the facing anions lie over each other, and the hollow ones are a third and two thirds of the cell's long diagonal from it. A stacking's letters are its planes' sites from the bottom, with capitals for the anions and a space between layers. Two layers are parallel if the sites run the same way from the first plane of each to its second. The binding energy is against the layers alone on the same lattice, per area of one interface, and a spacing is between the facing planes of atoms. The potential's step is the electrostatic potential in the vacuum above less that below, and so is positive where the dipole points up. An electron's vacuum level is that much higher below than above. The polarisation is the dipole per area, which is ε₀ times the step. The moved electrons are those that cross the middle of a gap as the layers are put together.", "known_errors": ["Against measurements, r²SCAN+rVV10's mean absolute error, as a share of their mean, is 16% for the steps of BN's and four dichalcogenides' parallel stacks of 2 to 6 layers (chiefly Wang et al., arXiv:2108.07659, and Cao et al., arXiv:2407.20303; 14 values, mostly too low; 18% in changes between like cases, with 13 of 16 the right way; mark met); 2.8% for a BN bilayer's steps up to 1.7 GPa (arXiv:2609.30491; 5 values, mostly too high; 13% in changes between like cases, with 10 of 10 the right way; mark met); 6% for the splittings at K between the layers of WSe₂ (2 values; 36% in changes between like cases, with 1 of 1 the right way; mark met); 7% for bilayers' shear modes (10 values, mostly too low; 29% in changes between like cases, with 4 of 4 the right way; mark met); 6% for their breathing modes (7 values, mostly too low; 48% in changes between like cases, with 5 of 5 the right way; mark met); 51% for a shear wall's width in WS₂ (Weston et al., arXiv:1911.12664, who don't define it; 1 value, too high; mark missed); 0.3% for hexagonal layers' lattice constants, against their bulk crystals' (11 values, mostly too high; 2.2% in changes between like cases, with 53 of 53 the right way; mark met); 1.6% for the distances between layers' middles, against their bulk crystals' (13 values, mostly too high; 3.4% in changes between like cases, with 67 of 67 the right way; mark met). The marks are our own, and were set beforehand.", "Barriers and binding energies weren't checked against measurements. In an early sample of these bilayers, the bridge's energy differs from the RPA's by 6% (40 cases, and 30% at worst) in r²SCAN+rVV10, and by 77% (40 cases, mostly above, and 124% at worst) in HSE06-D3(BJ). Neither the RPA nor HSE06-D3(BJ) has its own spacings, on which that energy depends steeply.", "The LDA has no long-range dispersion. Its binding energies in an early sample of bilayers differ from r²SCAN+rVV10's by 34% (144 cases, mostly below, and 50% at worst).", "In an early sample, Quantum ESPRESSO differs from VASP by 7% (47 cases, mostly below, and at worst −9.9 against +1.9 mV) in the step, and 11% (56 cases, mostly below, and 18% at worst) in the bridge's energy. Each such percentage is the sum of the differences' sizes over the sum of the values'. A later case can differ by more than the sample's worst.", "A Janus layer's own step differs between the codes through Quantum ESPRESSO's potentials, which were made for PBE. In one MoSSe layer its step is 11% under VASP's with PseudoDojo's and 5% over with SG15's, while harder potentials move VASP's by under 2%.", "Band edges and gaps weren't checked against measurements. These methods' gaps, HSE06's included, are usually under a free layer's quasiparticle gap."], "layers_from_the_bottom": [{"layer": "ZrS₂", "structure": "octahedral (T)", "r²SCAN+rVV10": {"own_lattice_constant_A": 3.677, "strain_percent": 0.45, "size_of_its_own_step_V": 0.0}}, {"layer": "GaSe-type GaInS₂ (S–Ga–In–S from the bottom)", "structure": "of GaSe's type", "r²SCAN+rVV10": {"own_lattice_constant_A": 3.709, "strain_percent": -0.44, "size_of_its_own_step_V": 0.424}}], "symmetry": "The two hollow stackings aren't related by symmetry, so they can differ in energy, and their dipoles needn't be opposite.", "lattice_constant_A": {"r²SCAN+rVV10": 3.693, "rev-vdW-DF2": 3.695, "optB86b-vdW": 3.688, "LDA": 3.634}, "binding_energy_in_the_lower_hollow_meV_per_A2": {"r²SCAN+rVV10": 15.92, "LDA": 10.62}, "stackings": {"first hollow": {"sites": "AbC AccA", "spacing_A": {"r²SCAN+rVV10": 3.086, "rev-vdW-DF2": 3.013, "optB86b-vdW": 3.014, "LDA": 2.876}, "potential's_step_mV": {"r²SCAN+rVV10": -406.0, "rev-vdW-DF2": -356.4, "optB86b-vdW": -367.6, "LDA": -369.3, "HSE06-D3(BJ)": -452.6}, "upward_force_left_on_the_upper_layer_eV_per_A_per_cell": {"HSE06-D3(BJ)": -0.085}, "electrons_moved_up_1e12_per_cm2": {"r²SCAN+rVV10": [-0.89]}, "shear_mode_of_rigid_layers_per_cm": {"r²SCAN+rVV10": 17.1, "rev-vdW-DF2": 17.2, "optB86b-vdW": 17.3, "LDA": 18.4}, "breathing_mode_of_rigid_layers_per_cm": {"r²SCAN+rVV10": 34.1, "rev-vdW-DF2": 35.2, "optB86b-vdW": 35.1, "LDA": 37.4}, "gap_eV": {"r²SCAN+rVV10": 1.088, "rev-vdW-DF2": 0.881, "rev-vdW-DF2 with spin–orbit coupling": 0.875, "optB86b-vdW": 0.884, "LDA": 0.74, "HSE06": 1.552}, "valence_and_conduction_edges_against_the_vacuum_above_eV": {"r²SCAN+rVV10": [-6.771, -5.684], "rev-vdW-DF2": [-6.695, -5.815], "rev-vdW-DF2 with spin–orbit coupling": [-6.688, -5.814], "optB86b-vdW": [-6.678, -5.793], "LDA": [-6.656, -5.916], "HSE06": [-7.087, -5.534]}, "their_places": {"r²SCAN+rVV10": ["0.21 of the way from Γ to K, with 12% and 88% on the layers from the bottom", "M, with 99% and 1% on the layers from the bottom"], "rev-vdW-DF2 with spin–orbit coupling": ["0.17 of the way from Γ to K, with 17% and 83% on the layers from the bottom", "M, with 99% and 1% on the layers from the bottom"], "HSE06": ["0.21 of the way from Γ to K, with 11% and 89% on the layers from the bottom", "M, with 99% and 1% on the layers from the bottom"]}}, "second hollow": {"sites": "AbC BaaB", "energy_over_the_first_hollow_meV_per_cell": {"r²SCAN+rVV10": 10.6, "optB86b-vdW": 10.97, "LDA": 18.29, "HSE06-D3(BJ)": 10.53}, "spacing_A": {"r²SCAN+rVV10": 3.125, "rev-vdW-DF2": 3.059, "optB86b-vdW": 3.064, "LDA": 2.945}, "potential's_step_mV": {"r²SCAN+rVV10": -439.5, "rev-vdW-DF2": -406.5, "optB86b-vdW": -416.8, "LDA": -444.6, "HSE06-D3(BJ)": -471.6}, "upward_force_left_on_the_upper_layer_eV_per_A_per_cell": {"HSE06-D3(BJ)": -0.082}, "electrons_moved_up_1e12_per_cm2": {"r²SCAN+rVV10": [0.3]}, "shear_mode_of_rigid_layers_per_cm": {"r²SCAN+rVV10": 14.6, "rev-vdW-DF2": 14.4, "optB86b-vdW": 14.5, "LDA": 13.6}, "breathing_mode_of_rigid_layers_per_cm": {"r²SCAN+rVV10": 32.2, "rev-vdW-DF2": 32.7, "optB86b-vdW": 32.7, "LDA": 32.8}, "gap_eV": {"r²SCAN+rVV10": 1.067, "rev-vdW-DF2": 0.848, "rev-vdW-DF2 with spin–orbit coupling": 0.842, "optB86b-vdW": 0.853, "LDA": 0.697, "HSE06": 1.545}, "valence_and_conduction_edges_against_the_vacuum_above_eV": {"r²SCAN+rVV10": [-6.777, -5.71], "rev-vdW-DF2": [-6.704, -5.856], "rev-vdW-DF2 with spin–orbit coupling": [-6.697, -5.855], "optB86b-vdW": [-6.687, -5.834], "LDA": [-6.674, -5.976], "HSE06": [-7.092, -5.546]}, "their_places": {"r²SCAN+rVV10": ["0.21 of the way from Γ to K, with 12% and 88% on the layers from the bottom", "M, with 99% and 1% on the layers from the bottom"], "rev-vdW-DF2 with spin–orbit coupling": ["0.21 of the way from Γ to K, with 16% and 84% on the layers from the bottom", "M, with 99% and 1% on the layers from the bottom"], "HSE06": ["0.21 of the way from Γ to K, with 11% and 89% on the layers from the bottom", "M, with 99% and 1% on the layers from the bottom"]}}, "bridge": {"sites": "midway between the hollows", "energy_over_the_first_hollow_meV_per_cell": {"r²SCAN+rVV10": 18.76, "LDA": 21.93, "HSE06-D3(BJ)": 25.07}, "spacing_A": {"r²SCAN+rVV10": 3.205, "LDA": 3.013}, "potential's_step_mV": {"r²SCAN+rVV10": -392.9, "LDA": -359.3, "HSE06-D3(BJ)": -435.8}, "upward_force_left_on_the_upper_layer_eV_per_A_per_cell": {"HSE06-D3(BJ)": -0.081}}, "eclipsed": {"sites": "AbC CbbC", "energy_over_the_first_hollow_meV_per_cell": {"r²SCAN+rVV10": 71.69, "optB86b-vdW": 71.65, "LDA": 62.9, "HSE06-D3(BJ)": 103.21}, "spacing_A": {"r²SCAN+rVV10": 3.678, "rev-vdW-DF2": 3.578, "optB86b-vdW": 3.576, "LDA": 3.485}, "potential's_step_mV": {"r²SCAN+rVV10": -289.9, "rev-vdW-DF2": -208.8, "optB86b-vdW": -222.5, "LDA": -179.7, "HSE06-D3(BJ)": -345.7}, "upward_force_left_on_the_upper_layer_eV_per_A_per_cell": {"HSE06-D3(BJ)": -0.073}}}, "sliding_between_the_hollows": {"change_in_the_step_from_the_first_to_the_second_mV": {"r²SCAN+rVV10": -33.5, "rev-vdW-DF2": -50.1, "optB86b-vdW": -49.3, "LDA": -75.4, "HSE06-D3(BJ)": -19.0}, "half_the_change_in_polarisation_pC_per_m": {"r²SCAN+rVV10": 0.148, "rev-vdW-DF2": 0.222, "optB86b-vdW": 0.218, "LDA": 0.334, "HSE06-D3(BJ)": 0.084}, "methods_agree_on_that_change's_sign": "yes", "methods_agree_on_the_lower_hollow": "yes", "barrier_from_the_lower_hollow_meV_per_cell": {"r²SCAN+rVV10": 19.33, "LDA": 23.66}, "barrier_from_the_lower_hollow_meV_per_A2": {"r²SCAN+rVV10": 1.636, "LDA": 2.069}, "barrier_from_the_higher_hollow_meV_per_cell": {"r²SCAN+rVV10": 8.73, "LDA": 5.37}, "largest_shear_stress_out_of_the_lower_hollow_MPa": {"r²SCAN+rVV10": 344.0, "optB86b-vdW": 346.0, "LDA": 404.0}}, "r²SCAN+rVV10_along_the_long_diagonal": {"shift_from_the_eclipsed_stacking_A": [0.0, 1.066, 2.132, 2.665, 3.198, 3.731, 4.264, 5.331], "energy_meV_per_cell": [71.69, 44.91, 0.0, 9.32, 18.76, 16.42, 10.6, 47.03], "spacing_A": [3.678, 3.418, 3.086, 3.144, 3.205, 3.173, 3.125, 3.433], "potential's_step_mV": [-289.9, -324.8, -406.0, -393.9, -392.9, -417.8, -439.5, -335.1]}, "r²SCAN+rVV10_structure_in_the_first_hollow": {"cell_A": [[3.1984, -1.8466, 0.0], [3.1984, 1.8466, 0.0], [0.0, 0.0, 25.0]], "fractional_positions": {"S": "0.0000 0.0000 0.2818; 0.6667 0.6667 0.3966; 0.0000 0.0000 0.5200; 0.0000 0.0000 0.7168", "Zr": "0.3333 0.3333 0.3392", "Ga": "0.6667 0.6667 0.5612", "In": "0.6667 0.6667 0.6659"}}, "run_times": ["r²SCAN+rVV10 relaxation in VASP, 10 runs (3 to 4 atoms): 58 to 598 s each on 8 vCPUs (AMD EPYC, Intel Xeon).", "r²SCAN+rVV10 relaxation in VASP, 10 runs (4 to 7 atoms): 334 to 1,541 s each on 16 vCPUs (AMD EPYC, Intel Xeon).", "r²SCAN+rVV10 single point and bands in VASP, 2 runs (7 atoms): 208 to 260 s each on 32 vCPUs (AMD EPYC).", "r²SCAN+rVV10 single points in VASP, 2 runs (7 atoms): 659 to 1,168 s each on 16 vCPUs (AMD EPYC).", "rev-vdW-DF2 relaxation in VASP, 13 runs (3 to 7 atoms): 32 to 728 s each on 8 vCPUs (AMD EPYC, Intel Xeon).", "rev-vdW-DF2 relaxation in VASP, 5 runs (7 atoms): 322 to 507 s each on 16 vCPUs (AMD EPYC, Intel Xeon).", "rev-vdW-DF2 single point and bands in VASP, 2 runs (7 atoms): 166 to 252 s each on 16 vCPUs (AMD EPYC).", "rev-vdW-DF2 single point and bands with spin–orbit coupling in VASP, 2 runs (7 atoms): 859 to 1,101 s each on 32 vCPUs (AMD EPYC, Intel Xeon).", "rev-vdW-DF2 single points in VASP, 2 runs (7 atoms): 685 to 760 s each on 8 vCPUs (AMD EPYC).", "optB86b-vdW relaxation in VASP, 13 runs (3 to 7 atoms): 43 to 527 s each on 8 vCPUs (AMD EPYC, Intel Xeon).", "optB86b-vdW relaxation in VASP, 5 runs (7 atoms): 341 to 542 s each on 16 vCPUs (AMD EPYC).", "optB86b-vdW single point and bands in VASP, 2 runs (7 atoms): 147 to 172 s each on 16 vCPUs (AMD EPYC).", "optB86b-vdW single points in VASP, 2 runs (7 atoms): 650 to 962 s each on 8 vCPUs (AMD EPYC).", "LDA relaxation in VASP, 13 runs (3 to 7 atoms): 25 to 280 s each on 8 vCPUs (AMD EPYC, Intel Xeon).", "LDA relaxation in VASP, 5 runs (7 atoms): 326 to 575 s each on 16 vCPUs (AMD EPYC).", "LDA single point and bands in VASP, 2 runs (7 atoms): 131 to 160 s each on 16 vCPUs (AMD EPYC, Intel Xeon).", "LDA single points in VASP, 2 runs (7 atoms): 274 to 556 s each on 8 vCPUs (AMD EPYC).", "HSE06-D3(BJ) single point in VASP, 4 runs (7 atoms): 1,073 to 2,367 s each on 32 vCPUs (AMD EPYC, Intel Xeon).", "r²SCAN+rVV10 single points with spin in VASP, 2 runs (7 atoms): 449 to 469 s each on 16 vCPUs (AMD EPYC, Intel Xeon).", "r²SCAN+rVV10 single points of the layers, together and alone, in VASP, 2 runs (7 atoms): 306 to 365 s each on 16 vCPUs (AMD EPYC).", "r²SCAN+rVV10 relaxation in VASP (7 atoms): 971 s on 32 vCPUs (AMD EPYC)."]}